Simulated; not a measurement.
{"formula": "PbFe12O19", "space_group": "P6_3/mmc", "property": "relaxed structure and ground state", "method": {"name": "r²SCAN+rVV10", "program": "dft", "spin_orbit_shift_from": {"band gap": "r²SCAN+rVV10+SOC", "formation energy": "r²SCAN+rVV10+SOC"}, "in_general": "The crystal is relaxed with density functional theory in a plane-wave PAW code, using r²SCAN+rVV10, with spin. That is r²SCAN, a meta-GGA functional, with the nonlocal rVV10 term for dispersion forces. DFT starts from a learned potential's guess (PET-MAD or PET-OMat) where that lies near the starting structure, and from the starting structure too where the guess goes far. A few collinear magnetic orders are tried wherever a moment survives, and the relaxation keeps the starting symmetry unless such an order lowers it. All this is at 0 K, for perfectly ordered crystals, without zero-point energy, spin–orbit coupling or a Hubbard U."}, "values": {"volume_Å3_per_atom": 10.6, "density_g_per_cm3": 5.78, "formation_energy_eV_per_atom": -1.685, "cohesive_energy_eV_per_atom": 5.32, "band_gap_eV": 0.88, "least_direct_gap_eV": 1.19, "formation_energy_with_spin_orbit_eV_per_atom": -1.674, "band_gap_with_spin_orbit_eV": 0.88, "magnetic_order": "ferrimagnetic", "net_spin_moment_μB_per_formula_unit": 20.0, "largest_atomic_spin_moment_μB": 3.82}, "structure": {"cell": {"a": 5.85, "c": 22.899}, "sites": [["Pb", "2c", "1/3", "2/3", 0.25], ["Fe", "2a", 0, 0, 0], ["Fe", "2b", 0, 0, 0.25], ["Fe", "4f", "1/3", "2/3", 0.5269], ["Fe", "4f", "1/3", "2/3", 0.6909], ["Fe", "12k", 0.1688, 0.3376, 0.1091], ["O", "4e", 0, 0, 0.1527], ["O", "4f", "1/3", "2/3", 0.0553], ["O", "6h", 0.8176, 0.6352, 0.25], ["O", "12k", 0.1575, 0.315, 0.5524], ["O", "12k", 0.4976, 0.9952, 0.1513]], "relaxed_in": "r²SCAN+rVV10", "starting_structure": "a calculated one from the Materials Project", "before_relaxation": {"space_group": "P6_3/mmc", "cell": {"a": 5.966, "c": 23.222}, "sites": [["Pb", "2c", "1/3", "2/3", 0.25], ["Fe", "2a", 0, 0, 0], ["Fe", "2b", 0, 0, 0.25], ["Fe", "4f", "1/3", "2/3", 0.5269], ["Fe", "4f", "1/3", "2/3", 0.6909], ["Fe", "12k", 0.1678, 0.3356, 0.1085], ["O", "4e", 0, 0, 0.1522], ["O", "4f", "1/3", "2/3", 0.0562], ["O", "6h", 0.8174, 0.6348, 0.25], ["O", "12k", 0.1518, 0.3036, 0.5505], ["O", "12k", 0.4976, 0.9952, 0.1498]]}}, "notes_on_the_results": {"notes": ["Relaxed PbFe₁₂O₁₉: space group P6_3/mmc, 64 atoms in the primitive cell, 10.60 Å³ per atom, 5.78 g/cm³", "Neighbours: Pb has 12 O (6 at 2.81 and 6 at 2.93 Å) [PbO₁₂ anticuboctahedron]. Fe1 and Fe4 have 6 O at 1.94 to 2.04 Å [FeO₆ octahedron, angles 81 to 100°]. Fe2 has 5 O (3 at 1.85 and 2 at 2.23 Å) [FeO₅ trigonal bipyramid]. Fe3 has 4 O at 1.88 Å [FeO₄ tetrahedron]. Fe5 has 6 O at 1.92 to 2.10 Å [FeO₆ octahedron, angles 82 to 97°]. O1 has 4 Fe (3 at 1.98 and 1 at 2.23 Å). O2 and O4 have 4 Fe at 1.88 to 2.10 Å. O3 has 3 Fe (1 at 1.85 and 2 at 2.04 Å) and 2 Pb at 2.93 Å. O5 has 3 Fe (2 at 1.92 and 1 at 1.94 Å) and 1 Pb at 2.81 Å. The shortest Fe–Fe distance is 2.71 Å and Pb–Fe 3.38 Å.", "Formation energy: −1.685 eV per atom, from fcc Pb (space group Fm-3m), ferromagnetic bcc Fe (space group Im-3m) and O₂ molecules.", "Magnetism: ferrimagnetic, with a net moment of 20.00 μB per formula unit (μ₀M = 0.687 T). Spins are parallel out to 3.03 Å, and opposed in all of the Fe1–Fe3 pairs at 3.43 Å and in all of the Fe4–Fe5 pairs at 3.47 Å. The moments within atomic spheres, whose radii are about 0.4 of each atom's shortest bond and so grow with it, are Fe1 3.82, Fe2 3.56, Fe3 −3.53, Fe4 −3.65, Fe5 3.76, O1 0.42, O2 0.11, O3 0.04, O4 0.09, O5 0.20 μB.", "This is the lowest state found from 87 collinear starts. On the structure relaxed from parallel spins, rougher runs with fewer k-points give the states these energies in meV per Fe, by the share of pairs that are opposed: this order (none of Fe4–Fe4 at 2.72 Å, none of Fe1–Fe5 at 3.06 Å, all of Fe1–Fe3 at 3.48 Å, all of Fe4–Fe5 at 3.51 Å, none of Fe2–Fe5 at 3.67 Å and all of Fe2–Fe4 at 3.68 Å), −335; all of Fe4–Fe4 at 2.72 Å, none of Fe1–Fe5 at 3.06 Å, all of Fe1–Fe3 at 3.48 Å, all of Fe4–Fe5 at 3.51 Å, half of Fe2–Fe5 at 3.67 Å and half of Fe2–Fe4 at 3.68 Å, −313; half of Fe4–Fe4 at 2.72 Å, 1/4 of Fe1–Fe5 at 3.06 Å, 3/4 of Fe1–Fe3 at 3.48 Å, all of Fe4–Fe5 at 3.51 Å, 1/4 of Fe2–Fe5 at 3.67 Å and 3/4 of Fe2–Fe4 at 3.68 Å, −295; parallel, 0. With each relaxed and with the full k-points, this state lies 360 meV per Fe below parallel spins. The list leaves out further states, from −294 up.", "Band gap (r²SCAN+rVV10): 0.88 eV, from the top of the valence bands at a point near k = (0.07, 0, 0) in the majority spin to the bottom of the conduction bands at Γ in the other. At their nearest, the two edges' k-points lie 0.08 Å⁻¹ apart. The least direct gap within one spin is 1.19 eV, at Γ. Here k is in the reciprocal axes of the conventional cell.", "Band gap in r²SCAN+rVV10, with spin–orbit coupling: 0.88 eV, against 0.88 eV without it.", "Spin moments in μB with the coupling (and without it, on the same k-mesh), given without their signs, and started from the ground state's own along c: Fe 3.53 to 3.81 (3.53 to 3.82), O 0.04 to 0.42 (0.04 to 0.42), net 19.99 (20.00) per formula unit. Orbital moments aren't counted.", "In r²SCAN+rVV10 the coupling raises the formation energy by 0.011 eV per atom, to −1.674."]}, "run_times": {"this_calculation": ["The learned potential PET-OMat, first guess at the structure, which DFT may not use (64 atoms): 9 s on 4 vCPUs (Intel Xeon).", "r²SCAN+rVV10 single point, 90 runs: from 13 s (64 atoms, 50 k-points, light settings) to 2.4 min (64 atoms, 50 k-points, spin-polarised, light settings) on 16 vCPUs, summing to 74 min.", "r²SCAN+rVV10 relaxation, 5 runs (64 atoms, spin-polarised): from 42 s (98 k-points, 2 steps) to 2.6 min (50 k-points, 9 steps) on 16 vCPUs (AMD EPYC), summing to 6.4 min.", "r²SCAN+rVV10 single point with band energies, 3 runs (64 atoms, 98 k-points, spin-polarised): from 52 s (bands at 13 k-points) to 1.8 min (bands at 46 k-points) on 16 vCPUs (AMD EPYC), summing to 3.9 min.", "r²SCAN+rVV10+SOC single point with band energies (64 atoms, 50 k-points, bands at 13 k-points): 27 min on 16 vCPUs (AMD EPYC).", "Together these used 30 vCPU-hours."]}}